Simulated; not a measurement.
{"formula": "BiB3O6", "space_group": "P2_1/c", "property": "lattice thermal conductivity", "of": {"temperature_K": 300}, "method": {"name": "the phonons' Boltzmann equation with three-phonon, four-phonon and isotope scattering, and wave-like tunnelling between branches, on forces from r²SCAN", "program": "The DFT code, phono3py 4.13 and FourPhonon 1.3, with our own scripts for the force constants", "known_error": "In our test of r²SCAN near 300 K on 44 crystals that are bonded in three dimensions, it lay typically 13% above single crystals' measured values and 50% above polycrystals', and one in ten was off by a factor of 2."}, "notes": ["The crystal is taken as perfectly ordered, and any mixing of its elements on one kind of site, as in a solid solution, would usually lower the conductivity, and greatly if their masses differ widely.", "The conductivity is a mean over directions, for the perfect lattice as it is at 0 K, whether or not that survives to this temperature.", "The force constants were fitted to the forces in 70 randomly displaced supercells, with Born charges found by perturbation theory with r²SCAN.", "The strongest bonds set the cubic forces' share, which says little of a loosely held atom.", "The carriers' medians are weighted by the heat that each mode carries, and that of the free path needn't be the product of the other two. These medians follow whichever modes still carry the heat, so more scattering can raise them.", "Branches are counted from the lowest at each wavevector.", "The phonons' mesh has 105 wavevectors, and a listed mode's share of the heat is that of all its equivalent wavevectors together. The modes nearest Γ also stand for the longer waves that the mesh misses, so their shares, and those of the lowest frequencies, depend on the mesh.", "Tunnelling between branches is in the conductivity, and is left out of the shares of the heat and of the medians.", "Wavevectors q are in the reciprocal axes of the conventional cell.", "The vibrations are calculated without spin–orbit coupling, which can shift them with such heavy atoms.", "The remaining notes are on the crystal's structure and ground state.", "With spin–orbit coupling a gap in r²SCAN is usually too narrow, so it needn't be nearer the real one than the gap without."], "values": {"conductivity_W_per_m_K": 4.1, "conductivity_by_axis_W_per_m_K": {"a": 4.0, "b": 4.2, "c": 4.0}, "isotopically_pure_conductivity_W_per_m_K": 4.1, "conductivity_in_100_nm_grains_W_per_m_K": 3.0, "conductivity_by_axis_within_one_100_nm_grain_W_per_m_K": {"a": 3.5, "b": 2.7, "c": 2.7}, "frequency_below_which_heat_is_carried_in_100_nm_grains_cm-1": {"50%": 183, "90%": 621}, "percent_of_heat_by_the_lowest_three_branches_in_100_nm_grains": 26, "lattice_thermal_diffusivity_mm2_per_s": 1.6, "isochoric_heat_capacity_MJ_per_m3_K": 2.47, "heat_carriers": {"median_free_path_nm": 10, "median_speed_km_per_s": 2.4, "median_lifetime_ps": 8.8, "percent_of_heat_capacity_that_carries_half_the_heat": 1.3}, "frequency_below_which_heat_is_carried_cm-1": {"50%": 75, "90%": 517}, "percent_of_heat_by_frequency_cm-1": {"0 to 100": 57, "100 to 200": 10, "200 to 300": 11, "300 to 400": 7, "400 to 500": 4, "500 to 600": 3, "600 to 700": 4, "over 700": 4}, "percent_of_heat_by_branch": {"1": 21, "2": 19, "3": 6, "4": 1, "5": 2, "6": 3, "7 to 120": 49}, "modes_that_carry_the_most_heat": [{"branch": 1, "at": "q = (0, 1/3, 0)", "equivalent_wavevectors": 2, "frequency_cm-1": 34, "speed_km_per_s": 3.1, "lifetime_ps": 92, "percent_of_heat": 10.5}, {"branch": 2, "at": "q = (0, 1/3, 0)", "equivalent_wavevectors": 2, "frequency_cm-1": 36, "speed_km_per_s": 3.3, "lifetime_ps": 50, "percent_of_heat": 6.4}, {"branch": 2, "at": "q = (0, 0, 1/5)", "equivalent_wavevectors": 2, "frequency_cm-1": 37, "speed_km_per_s": 3.8, "lifetime_ps": 42, "percent_of_heat": 6.2}, {"branch": 3, "at": "q = (0, 0, 1/5)", "equivalent_wavevectors": 2, "frequency_cm-1": 57, "speed_km_per_s": 4.8, "lifetime_ps": 21, "percent_of_heat": 5.0}, {"branch": 1, "at": "q = (0, 0, 1/5)", "equivalent_wavevectors": 2, "frequency_cm-1": 31, "speed_km_per_s": 2.8, "lifetime_ps": 53, "percent_of_heat": 4.3}, {"branch": 6, "at": "q = (1/7, 0, 0)", "equivalent_wavevectors": 2, "frequency_cm-1": 73, "speed_km_per_s": 3.7, "lifetime_ps": 13, "percent_of_heat": 2.3}, {"branch": 2, "at": "q = (0, 1/3, 1/5)", "equivalent_wavevectors": 4, "frequency_cm-1": 51, "speed_km_per_s": 2.7, "lifetime_ps": 16, "percent_of_heat": 2.2}, {"branch": 1, "at": "q = (0, 1/3, 1/5)", "equivalent_wavevectors": 4, "frequency_cm-1": 46, "speed_km_per_s": 2.3, "lifetime_ps": 19, "percent_of_heat": 2.0}], "heat_capacity_weighted_anharmonic_linewidth_percent_of_frequency": 1.5, "cubic_forces_at_classical_thermal_displacements_percent_of_harmonic": 10, "four_phonon_percent_of_heat_carrying_phonons_scattering": 5, "tunnelling_percent_of_conductivity": 14}, "structure": {"cell": {"a": 4.263, "b": 11.713, "c": 7.278, "beta": 91.02}, "sites": [["Bi", "4e", 0.1609, 0.1149, 0.3695], ["B", "4e", 0.2, 0.0926, 0.8687], ["B", "4e", 0.3105, 0.6253, 0.4348], ["B", "4e", 0.319, 0.6614, 0.7941], ["O", "4e", 0.1481, 0.6266, 0.6173], ["O", "4e", 0.1929, 0.5296, 0.3215], ["O", "4e", 0.2117, 0.7223, 0.3246], ["O", "4e", 0.2288, 0.5795, 0.9389], ["O", "4e", 0.3441, 0.1581, 0.7258], ["O", "4e", 0.3559, 0.1162, 0.0411]], "relaxed_in": "r²SCAN", "starting_structure": "a calculated one from the Materials Project"}, "ground_state": {"method": "r²SCAN", "program": "dft", "energy_above_hull_meV_per_atom": 0, "magnetic_order": "none"}, "notes_on_the_results": {"notes": ["The conductivity would be 5% higher without four-phonon scattering, and unchanged in the relaxation-time approximation.", "Our own correction for the longest sound waves, which phono3py's mesh samples poorly, gives 15% of the conductivity.", "The grains' walls are taken to scatter every phonon. The conductivity in grains includes 0.58 W/(m K) of tunnelling, which was calculated again with the walls' scattering added to the modes' widths. The values by axis within one grain include tunnelling.", "Tunnelling isn't calculated again for the mean values without four-phonon scattering and with one isotope of each element, but is held at 0.57 W/(m K).", "By the fitted force constants, the lowest optical mode at Γ is 63 cm⁻¹, with 81% of its kinetic energy on Bi and 14% on O; and the lowest mode of the waves that double the cell, at q = (1/2, 0, 0), is 45 cm⁻¹, with 98% of its kinetic energy on Bi. A mode can be low because its atoms are heavy, so these shares needn't show which atom is held most loosely.", "A separate calculation of its harmonic spectrum, by frozen waves, found no imaginary mode at its own wavevectors.", "The remaining notes are on the crystal's structure and ground state.", "Without spin–orbit coupling, a wide gap in r²SCAN of an oxide of Bi is typically within about 10% of the measured edge of absorption."]}, "run_times": {"this_property": ["Drawing of randomly displaced supercells: 6 s on 4 vCPUs (Intel Xeon).", "r²SCAN single point, 74 runs: from 6 s (160 atoms, 2 k-points) to 47 s (200 atoms, 6 k-points) on 16 vCPUs (AMD EPYC), summing to 19 min.", "r²SCAN DFPT permittivity and Born charges with their ground state (40 atoms, 24 k-points, further k-points of its own for the field's response): 27 s on 16 vCPUs (AMD EPYC).", "phono3py and FourPhonon, phonon Boltzmann transport with three-phonon scattering and randomly sampled four-phonon processes, after a fit of force constants to given forces (40 atoms, 105 three-phonon q-points): 20 min on 16 vCPUs (AMD EPYC).", "Together these used 11 vCPU-hours."]}}